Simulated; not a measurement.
{"formula": "Tl4ThTe4", "space_group": "C2/m", "property": "orbital make-up of the electronic states", "method": {"name": "r²SCAN+rVV10, with Löwdin's projections of the states", "program": "our DFT code", "known_error": "In our tests on 61 crystals, our DFT code and VASP agreed within 0.05 eV on a centre and 1 point on a share nine times in ten, but another choice of orbitals often changes a share by 10 to 60% of itself, and typically moves a centre by 0.1 eV, or by 0.3 for an early metal's d and 0.7 for a metal's p."}, "notes": ["Our DFT code projects the states on free atoms' orbitals, made orthogonal by Löwdin's method, and our own script averages over energy, so counts and shares are approximate.", "A shell's centre is the mean energy of the middle 80% of its filled states, over all its element's atoms, and its marks are the means around their 10% and 90% points. Its count includes its share of the bonds, so a formally empty shell has one too.", "The shares of the highest filled and the lowest empty state are means over any states that are degenerate with them. Those within 0.3 eV can differ, since a flatter band nearby can outweigh that state.", "In reality the 5f states of Th are much changed by spin–orbit coupling and by correlation, which are left out, so their figures are only a rough guide.", "The rest of the states lies in shells that aren't named, such as most elements' outer s, or in no orbital, as between the atoms. Most metals' empty p shells aren't projected on, so their neighbours' counts and shares take in part of that weight.", "The d shell of Th is wide enough to take in part of the neighbours' states, so its weight in the filled states can be too high.", "The f shell of Th is empty in the free atom, so its count is mixed in from other states, and its weight in the filled states depends much on the projection.", "r²SCAN puts the empty f levels of Th too low, so their share of the lowest empty states can be too high.", "These states are calculated without spin–orbit coupling, which would split Te 5p, Th 5f, Th 6d and Tl 6p.", "The remaining notes are on the crystal's structure and ground state.", "The gap in r²SCAN+rVV10 is typically 20 to 30% too narrow, by our tests.", "With spin–orbit coupling a gap in r²SCAN+rVV10 is usually too narrow, so it needn't be nearer the real one than the gap without."], "structure": {"cell": {"a": 14.793, "b": 4.615, "c": 10.99, "beta": 119.44}, "sites": [["Tl", "4i", 0.1892, 0, 0.7507], ["Tl", "4i", 0.4244, 0, 0.5953], ["Th", "2a", 0, 0, 0], ["Te", "4i", 0.1755, 0, 0.3093], ["Te", "4i", 0.3852, 0, 0.0658]], "relaxed_in": "r²SCAN+rVV10", "starting_structure": "a calculated one from the Alexandria database"}, "values": {"filled_shells": {"Tl 6s": {"electrons_per_atom": 1.8, "centre_eV": -4.87, "lower_mark_eV": -6.5, "upper_mark_eV": -1.1}, "Tl 6p": {"electrons_per_atom": 1.1, "centre_eV": null, "lower_mark_eV": null, "upper_mark_eV": -0.9}, "Th 6d": {"electrons_per_atom": 2.4, "centre_eV": null, "lower_mark_eV": null, "upper_mark_eV": -1.0}, "Th 5f": {"electrons_per_atom": 0.6, "centre_eV": -1.06, "lower_mark_eV": -3.8, "upper_mark_eV": -0.5}, "Te 5s": {"electrons_per_atom": 1.7, "centre_eV": -10.39, "lower_mark_eV": -11.4, "upper_mark_eV": -8.3}, "Te 5p": {"electrons_per_atom": 4.4, "centre_eV": -1.76, "lower_mark_eV": -4.2, "upper_mark_eV": -0.7}}, "shares_within_0.3_eV_of_the_valence_band_top_percent": {"Te 5p": 63, "Tl 6s": 20, "Tl 6p": 8, "Th 5f": 5, "Th 6d": 3, "the rest": 1}, "shares_within_0.3_eV_of_the_conduction_band_bottom_percent": {"Tl 6p": 53, "Th 6d": 19, "Te 5p": 7, "Th 5f": 7, "Te 5s": 5, "Tl 6s": 5, "the rest": 5}, "shares_of_the_highest_filled_state_percent": {"Te 5p": 59, "Tl 6s": 24, "Tl 6p": 9, "Th 5f": 5, "Te 5s": 1, "the rest": 2}, "shares_of_the_lowest_empty_state_percent": {"Tl 6p": 65, "Te 5s": 9, "Te 5p": 7, "Th 6d": 6, "Tl 6s": 5, "Th 5f": 4, "the rest": 4}}, "ground_state": {"method": "r²SCAN+rVV10", "program": "our DFT code", "energy_above_hull_meV_per_atom": 11, "magnetic_order": "none"}, "notes_on_the_results": {"notes": ["Part of Tl 6p lies far down, among the s bands, which pull its lower mark down to −10.4 eV, and can pull its centre too, which comes out at −3.30 eV, so neither is given as a value.", "Part of Th 6d lies far down, among the s bands, which pull its lower mark down to −9.4 eV, and can pull its centre too, which comes out at −2.77 eV, so neither is given as a value.", "Energies are from the valence-band top, and states are counted down to −12 eV, or −17 for Tl 6s, Tl 6p, Th 6d, Te 5s and Te 5p. A shell may have gaps between its marks, so its centre is a mean and needn't be a level. Weight in a distant band can pull a mark far out, and the centre too."]}, "run_times": {"this_property": ["Our DFT code, r²SCAN+rVV10 single point with density of states (9 atoms, 6×6×6 k-mesh, 13×13×13 k-mesh for the density of states): 1.8 min on 16 vCPUs (Intel Xeon)."]}}